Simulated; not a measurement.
{"formula": "Mg2ZnCrN4", "space_group": "I-42m", "property": "Seebeck coefficient against doping and temperature", "of": {"carriers": "holes"}, "method": {"name": "Boltzmann equation at a constant relaxation time, on HSE06's bands with spin–orbit coupling, as our own script fitted them to its levels and r²SCAN's", "program": "The DFT code and BoltzTraP2 26.3.1", "known_error": "In our only tests with gaps over 1 eV in r²SCAN, on three oxides and TiCoSb, whose gaps reach 2.2 eV, it fell short of all 14 measured coefficients, typically by a third."}, "notes": ["BoltzTraP2 interpolated the bands from 202 k-points that symmetry leaves distinct, and misses further points near the edges by about 1 meV.", "Each mass is that of one parabolic band with as many holes and the same conductivity or Seebeck coefficient.", "The values without an axis are for grains of all orientations side by side.", "While one sign of carrier conducts, the coefficient depends on how the relaxation time changes with energy, and not on its length. The second set of values has scattering in proportion to the density of states, which in doped crystals missed measurements by more, nearly always falling short, and sometimes had the wrong sign.", "Doping only moves the Fermi level in the static crystal's bands, which is crude at 10²¹ per cm³. Phonon drag and polarons are left out, and whether the crystal can be so doped or so heated isn't calculated."], "caution": "Some of these results are doubtful; see the notes after them.", "structure": {"cell": {"a": 4.562, "c": 9.011}, "sites": [["Mg", "4d", 0, 0.5, 0.25], ["Zn", "2a", 0, 0, 0], ["Cr", "2b", 0, 0, 0.5], ["N", "8i", 0.221, 0.221, 0.3895]], "relaxed_in": "r²SCAN", "starting_structure": "a calculated one from the Alexandria database"}, "values": {"net_doping_per_cm3": [1e+18, 1e+19, 1e+20, 1e+21], "seebeck_coefficient_microvolt_per_K": {"300 K": [710, 512, 316, 133], "600 K": [788, 589, 392, 198], "900 K": [828, 630, 432, 235]}, "seebeck_coefficient_with_scattering_by_density_of_states_microvolt_per_K": {"300 K": [654, 456, 265, 99], "600 K": [746, 548, 351, 164], "900 K": [795, 597, 399, 206]}, "seebeck_coefficient_by_axis_microvolt_per_K": {"a": {"300 K": [714, 516, 319, 136], "600 K": [791, 593, 395, 201], "900 K": [830, 632, 433, 237]}, "c": {"300 K": [675, 477, 281, 93], "600 K": [743, 545, 347, 154], "900 K": [797, 599, 401, 210]}}, "conductivity_over_relaxation_time_1e18_per_ohm_m_s": {"300 K": [0.019, 0.19, 1.9, 18], "600 K": [0.017, 0.17, 1.6, 16], "900 K": [0.015, 0.15, 1.5, 14]}, "conductivity_over_relaxation_time_by_axis_1e18_per_ohm_m_s": {"a": {"300 K": [0.026, 0.26, 2.5, 24], "600 K": [0.023, 0.23, 2.3, 22], "900 K": [0.021, 0.21, 2.1, 20]}, "c": {"300 K": [0.0052, 0.052, 0.5, 3.9], "600 K": [0.0033, 0.033, 0.32, 2.7], "900 K": [0.0024, 0.024, 0.24, 2.1]}}, "fermi_level_below_the_valence_band_top_eV": {"300 K": [-0.15, -0.09, -0.02, 0.06], "600 K": [-0.35, -0.23, -0.11, 0.02], "900 K": [-0.58, -0.4, -0.22, -0.03]}, "conductivity_mass_in_electron_masses": {"300 K": [1.5, 1.5, 1.5, 1.6], "600 K": [1.7, 1.7, 1.7, 1.8], "900 K": [1.9, 1.9, 1.9, 2.0]}, "seebeck_mass_in_electron_masses": {"300 K": [5.4, 5.4, 5.4, 5.2], "600 K": [4.9, 4.9, 4.9, 4.7], "900 K": [4.4, 4.4, 4.4, 4.3]}, "highest_power_factor_over_relaxation_time_1e10_W_per_m_K2_s": {"300 K": 32, "600 K": 62, "900 K": 78}, "doping_at_that_power_factor_per_cm3": {"300 K": 8e+20, "600 K": 1e+21, "900 K": 1e+21}, "seebeck_coefficient_at_that_power_factor_microvolt_per_K": {"300 K": 152, "600 K": 198, "900 K": 235}, "gap_of_these_bands_eV": 1.91}, "ground_state": {"method": "r²SCAN", "program": "dft", "energy_above_hull_meV_per_atom": 37, "magnetic_order": "none"}, "notes_on_the_results": {"notes": ["The bands are r²SCAN's, corrected by a fit to HSE06's own levels at 50 k-points. Near the edges the fit misses a point that is left out of it by about 1 meV, on average.", "The bands have a gap of 1.91 eV, against a gap of 1.07 eV in r²SCAN with spin–orbit coupling.", "Within 0.3 eV of their top, the valence bands have maxima at a point near k = (0.47, 0, 0.01) (4 valleys), at the zone-boundary point k = (0.5, 0.5, 0) (one valley, 0.02 eV lower) and at the zone-boundary point k = (0.5, 0.5, 0) (2 valleys, 0.21 eV lower). Here k is in the reciprocal axes of the conventional cell. Valleys with a barrier of under 15 meV between them count as one.", "The highest power factor is sought among the dopings of 10¹⁷ to 10²¹ per cm³ that give the coefficient the carriers' own sign, and leave the Fermi level within 0.5 eV of the gap. At 600 and 900 K it is still rising at one of those limits.", "The remaining notes are on the crystal's structure and ground state.", "At its size, the gap in r²SCAN is typically 20 to 40% too narrow, by our tests, and can be under half the real one."]}, "run_times": {"this_property": ["r²SCAN+SOC single point with band energies, 2 runs (8 atoms, 5×5×5 k-mesh): 13 s (bands at 48 k-points) and 25 s (bands at 178 k-points) on 16 vCPUs (Intel Xeon).", "r²SCAN+SOC single point with band energies, 2 runs (8 atoms, 5×5×5 k-mesh): 15 s (bands at 12 k-points) and 19 s (bands at 16 k-points) on 4 vCPUs (Intel Xeon).", "Gaussian-process model of a hybrid's correction to the bands, 3 runs: 1 to 2 s each on 4 vCPUs (AMD EPYC), summing to 5 s.", "HSE06+SOC single point with band energies, 2 runs (8 atoms, 75 k-points, light settings): 83 s (bands at 21 k-points) and 1.7 min (bands at 17 k-points) on 16 vCPUs (Intel Xeon).", "BoltzTraP2, band interpolation and Boltzmann transport (8 atoms, 12 bands, 202 irreducible k-points): 12 s on 4 vCPUs (AMD EPYC).", "BoltzTraP2, band interpolation and search for valleys (8 atoms, 12 bands, 202 irreducible k-points): 5 s on 4 vCPUs (AMD EPYC).", "Together these used 63 vCPU-minutes."]}}